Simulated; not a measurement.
{"formula": "Pt2CrSe6", "space_group": "C2/m", "property": "plasma frequency and Fermi velocity", "method": {"name": "r²SCAN+rVV10", "program": "The DFT code and BoltzTraP2 26.3.1", "known_error": "In our tests on 28 metals, its plasma frequencies missed the measured ones by 13% in the median and were mostly too high, most of all in the magnets Fe and FeSn, at 1.7 and 2.6 times the measured."}, "notes": ["BoltzTraP2 interpolated the bands from 793 irreducible k-points. The sums over the Fermi surface are at 300 K, without spin–orbit coupling. The plasma frequency is Drude's, unscreened. All electrons are taken to have one mean free path λ, which isn't calculated. Correlations that make electrons heavier are left out.", "These are the figures of the magnetic order that is given, and can change much with that order.", "The remaining notes are on the crystal's structure and ground state.", "Without a U, r²SCAN+rVV10 can turn an insulating sulfide or selenide with moments into a metal, as r²SCAN did GaV₄S₈ in our tests, though most such metals had no gap in HSE06 either.", "r²SCAN+rVV10 can give a metal moments that are too large, or that the real one lacks, and can choose the wrong order."], "values": {"plasma_frequency_eV": 1.96, "rms_fermi_velocity_1e5_m_per_s": 2.82, "resistivity_times_mean_free_path_1e-16_ohm_m2": 38.8, "lowest_plasma_frequency_eV": 1.58, "highest_plasma_frequency_eV": 2.44, "resistivity_times_mean_free_path_along_best_axis_1e-16_ohm_m2": 27.5, "resistivity_times_mean_free_path_along_worst_axis_1e-16_ohm_m2": 54.6, "spin_polarisation_of_current_percent": 23}, "structure": {"cell": {"a": 11.425, "b": 3.69, "c": 10.235, "beta": 115.25}, "sites": [["Pt", "4i", 0.3367, 0, 0.67], ["Cr", "2a", 0, 0, 0], ["Se", "4i", 0.001, 0, 0.7544], ["Se", "4i", 0.3266, 0, 0.4205], ["Se", "4i", 0.3347, 0, 0.914]], "relaxed_in": "r²SCAN+rVV10", "starting_structure": "a calculated one from the Alexandria database"}, "ground_state": {"method": "r²SCAN+rVV10", "program": "dft", "energy_above_hull_meV_per_atom": 39, "magnetic_order": "ferromagnetic"}, "notes_on_the_results": {"notes": ["The plasma frequency is 2.44 eV along b, 1.74 at 9° from the normal to the ab plane and 1.58 at 9° from a, with a root mean square of 1.96.", "The resistivity times λ is 27.5 × 10⁻¹⁶ Ω m² along b, 44.1 at 6° from c and 54.6 at 6° from the normal to the bc plane, with a harmonic mean of 38.8.", "The mean plasma frequency is 1.53 eV for the majority spin and 1.22 eV for the minority spin, which add in squares. In these sums the two spins have 0.25 and 0.15 states per eV and atom, with root-mean-square velocities of 2.78 and 2.89 × 10⁵ m/s. With one relaxation time, the current's spin polarisation is 23%, in favour of the majority spin."]}, "run_times": {"this_property": ["r²SCAN+rVV10 single point with band energies, 6 runs (9 atoms, 784 k-points, spin-polarised): from 50 s (bands at 125 k-points) to 75 s (bands at 397 k-points) on 16 vCPUs (AMD EPYC), summing to 5.8 min.", "BoltzTraP2, band interpolation and Boltzmann transport, 3 runs (9 atoms): from 2 s (7 bands, 125 irreducible k-points) to 5 s (8 bands, 793 irreducible k-points) on 4 vCPUs (AMD EPYC), summing to 10 s.", "Together these used 94 vCPU-minutes."]}}